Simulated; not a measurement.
{"formula": "MgCuGa", "space_group": "P-62m", "property": "optical response and colour of a metal", "method": {"name": "r²SCAN", "program": "dft", "known_error": "In our tests on 21 metals, its reflectance near 633 nm missed the measured one by 4 percentage points in the median, but by 19 to 28 in copper, TiN and AuAl₂, and in an earlier test by 38 in VN."}, "notes": ["The spectrum is that of independent particles, without local fields or spin–orbit coupling. The free electrons' damping isn't calculated, but taken as 0.1 eV. The transitions between bands are smeared by 0.1 eV, and their lifetimes, which would smooth peaks and dips, are left out.", "A reflectance is a flat surface's at normal incidence, and the colour is that of its mirror reflection in daylight. They and ε are means over polarisations. The film is free-standing and has that mean ε, and the sunlight is AM1.5G. The sphere is far smaller than the wavelength, and a value for a range is a mean over photon energy. The dip is the lowest clear local minimum from 390 to 750 nm, and its place is only rough.", "r²SCAN puts the filled d bands of Cu too high, so any transitions from them begin too low, in a true metal by some tenths of an eV.", "The lowest plasmon is taken as the first energy at which ε₁ rises through zero with an ε₂ under 2, or under 5 if that zero is sharp. The strongest peak of energy loss can lie far higher. Over 8 eV ε₁ often grazes zero, so the plasmon can be many eV wide, and another zero could have counted. Its energy hasn't been tested against measurement."], "values": {"unscreened_plasma_energy_of_free_electrons_eV": 6.21, "least_unscreened_plasma_energy_over_polarisations_eV": 5.77, "polarisation_of_plasmon_and_onset": "along c", "lowest_plasmon_eV": 13.65, "interband_onset_eV": null, "reflectance_percent": {"450 nm": 74, "550 nm": 68, "633 nm": 62, "650 nm": 63}, "permittivity_at_633_nm": {"ε1": -7.7, "ε2": 19}, "dip_in_reflectance": {"wavelength_nm": 640, "reflectance_percent": 62}, "interband_ε2": {"0.5 eV": 117, "0.75 eV": 92, "1 eV": 54, "1.25 eV": 33, "1.5 eV": 24, "2 eV": 19, "3 eV": 14, "5 eV": 4.2}, "plasmonic_quality_−ε1/ε2_at_633_nm": 0.41, "colour_CIELAB": {"L*": 86, "a*": -2, "b*": -5, "C*": 6}, "sunlight_absorbed_by_an_opaque_piece_percent": 26, "daylight_through_a_10_nm_film_percent": 17, "width_of_hyperbolic_range_eV": 0.0, "absorption_of_a_small_sphere_in_water_um2_per_um3": {"400 to 700 nm": 9.3, "700 to 1350 nm": 3.6}, "mean_interband_ε2_from_800_to_2500_nm": 59}, "structure": {"cell": {"a": 7.204, "c": 3.084}, "sites": [["Mg", "3f", 0.378, 0, 0], ["Cu", "1a", 0, 0, 0], ["Cu", "2d", "1/3", "2/3", 0.5], ["Ga", "3g", 0.7123, 0, 0.5]], "relaxed_in": "r²SCAN", "starting_structure": "a calculated one from the Open Quantum Materials Database"}, "ground_state": {"method": "r²SCAN", "program": "dft", "energy_above_hull_meV_per_atom": 60, "magnetic_order": "none"}, "notes_on_the_results": {"notes": ["The free electrons' plasma energy is 6.21 eV (5.8 across c and 7.0 along c). The plasmon is given for light polarised along c, where the crystal conducts best. With the transitions between bands, the lowest plasmon lies at 13.65 eV, where that polarisation's ε₁ rises through zero and ε₂, with the free electrons' part, is 0.49.", "Up to 8 eV, the mean ε₂ of the transitions between bands has a local peak of 28 at 2.4 eV. For light polarised along c, the ε₂ of the transitions between bands is already over 1 at 0.3 eV, the lowest energy that is looked at, so no onset is given. A clear window, in which it stays under 1 just above the plasmon, is looked for only where the plasmon lies under 5 eV.", "At 633 nm, by axis, ε is 3.2 + 20i across c and −29 + 16i along c. Depending on the polarisation, it reflects 51% across c and 85% along c, a contrast of 33 points by the unrounded values.", "Between 0.5 and 5 eV, a small sphere of it in water absorbs with its most prominent peak at 1.84 eV, where its cross-section for each volume is 8.4 μm² per μm³ and ε is −2.2 + 18i for the polarisation that absorbs most. By 5 eV that cross-section has risen further, to 106. The sphere's plasmon needs ε₁ near −3.5 and a small ε₂.", "From 1.89 eV to 2.30 eV, ε₁ is negative for one polarisation and positive for another. But to count as hyperbolic it has to be larger in size than ε₂ in both, and no such range is 0.05 eV wide. Within that stretch it comes nearest at 2.09 eV, where ε is 5.3 + 25i across c and −25 + 14i along c.", "The remaining notes are on the crystal's structure and ground state.", "The crystal lies 60 meV per atom above another structure of this formula, one from our own calculations in space group Cmcm."]}, "run_times": {"this_property": ["r²SCAN single point with independent-particle optics (9 atoms, 504 k-points, 109 bands, k·p interpolation between the k-points): 2.8 min on 4 vCPUs (Intel Xeon)."]}}